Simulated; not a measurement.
{"formula": "Lu5Re2C7", "space_group": "Cmmm", "property": "electric field gradients and quadrupole couplings", "method": {"name": "r²SCAN", "program": "dft", "known_error": "In our tests on 74 crystals, 83 quadrupole couplings of various elements lay typically 10% from the measured ones, and within 25% four times in five, though small ones can be far off."}, "notes": ["The gradients are for atoms at rest. Vzz is the tensor's principal value of largest size. A coupling is the size of eQVzz/h, for the isotope's tabulated quadrupole moment Q (Stone, IAEA, INDC(NDS)-0833, 2021). A site's number counts its element's sites in the structure's order. The gradients are calculated with harder PAW data than usual, which can change the gradients at elements other than Re by about a tenth.", "Spin–orbit coupling is left out, which can move the gradients at and beside Lu and Re. In our tests it moved some heavy elements' by next to nothing, and Bi's in Bi₂Se₃ by over half."], "values": {"sites": {"Lu1": {"Vzz_1e21_V_per_m2": 29.7, "asymmetry": 0.12, "isotope": "175Lu", "quadrupole_coupling_size_MHz": 2504, "highest_NQR_line_MHz": 536}, "Lu2": {"Vzz_1e21_V_per_m2": 11.8, "asymmetry": 0.61, "isotope": "175Lu", "quadrupole_coupling_size_MHz": 992, "highest_NQR_line_MHz": 204}, "Re": {"Vzz_1e21_V_per_m2": -43.7, "asymmetry": 0.7, "Vzz_axis": "along a", "isotope": "187Re", "quadrupole_coupling_size_MHz": 2049, "highest_NQR_line_MHz": 569}, "C1": {"Vzz_1e21_V_per_m2": -5.34, "asymmetry": 0.19}, "C2": {"Vzz_1e21_V_per_m2": -2.43, "asymmetry": 0.44}, "C3": {"Vzz_1e21_V_per_m2": -0.68, "asymmetry": 0.48}, "C4": {"Vzz_1e21_V_per_m2": -1.12, "asymmetry": 0.71}}}, "structure": {"cell": {"a": 7.892, "b": 14.16, "c": 3.327}, "sites": [["Lu", "2a", 0, 0, 0], ["Lu", "8q", 0.2073, 0.3706, 0.5], ["Re", "4i", 0, 0.2158, 0], ["C", "2b", 0.5, 0, 0], ["C", "4e", 0.25, 0.25, 0], ["C", "4g", 0.3289, 0, 0], ["C", "4j", 0, 0.1227, 0.5]], "relaxed_in": "r²SCAN", "starting_structure": "a calculated one from the Materials Project"}, "ground_state": {"method": "r²SCAN", "program": "dft", "energy_above_hull_meV_per_atom": 0, "magnetic_order": "none"}, "notes_on_the_results": {"notes": ["By Löwdin's projections, Re's d orbitals hold 5.64 electrons, and dxy + dx²−y² − (dxz + dyz)/2 − dz² is +0.07, with z along the axis of Vzz. These counts move charge from anions to cations, so they compare only between sites with like neighbours, and to about 0.03 electron. A positive imbalance makes Vzz more positive, but uneven p orbitals, which aren't counted, often outweigh it.", "At Lu1, Lu2, C1, C2, C3 and C4, a coarser mesh of k-points may change the gradient by up to a quarter, or by 0.04 × 10²¹ V/m² where it is small."]}, "run_times": {"this_property": ["r²SCAN single point with electric field gradients, 2 runs (14 atoms, 800 eV cutoff): 36 s (480 k-points) and 51 s (1,008 k-points) on 16 vCPUs (AMD EPYC).", "r²SCAN single point (14 atoms, 480 k-points): 27 s on 16 vCPUs (AMD EPYC).", "Together these used 30 vCPU-minutes."]}}